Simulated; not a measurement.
{"formula": "K3CdB5O10", "space_group": "P2_1/c", "property": "an insulator's optical gap, which is its quasiparticle gap less the exciton's binding", "method": {"name": "G₀W₀ with the Bethe–Salpeter equation, starting from the crystal as relaxed in r²SCAN", "program": "dft", "as_run": ["Optical gap by G₀W₀ and the Bethe–Salpeter equation, in the DFT code, from r²SCAN's states on its structure from r²SCAN. Spin–orbit coupling, phonons and the ions' screening are left out."], "by_quantity": ["optical gap: G₀W₀ and the Bethe–Salpeter equation, for the lowest exciton, which may be dark or indirect"], "in_general": "The lowest singlet exciton's binding energy is taken off G₀W₀'s gap from r²SCAN, which copper can make 1 eV too low. Spin–orbit coupling, phonons and the ions' screening are left out. The result missed 45 measured optical gaps above 3 eV by 0.4 eV on average, against HSE06's 0.8. It was 0.3 eV too high in d⁰ and f⁰ oxides under 5 eV, probably partly because our basis is incomplete, and averaged 0.3 too low above 5 eV. The DFT code calculates the quasiparticle levels and solves the equation. Our own scripts extrapolate both in k-points and basis, subtract the binding from the gap, and use the Wannier–Mott formula for an exciton that is too wide.", "caveats": ["No parameter was fitted to measurement, but r²SCAN is G₀W₀'s usual start here because it came nearest to measured gaps in tests, which may have included this crystal."]}, "notes": ["Optical gap by G₀W₀ and the Bethe–Salpeter equation, in the DFT code, from r²SCAN's states on its structure from r²SCAN. Spin–orbit coupling, phonons and the ions' screening are left out."], "structure": {"cell": {"a": 7.563, "b": 18.825, "c": 8.364, "beta": 120.75}, "sites": [["K", "4e", 0.1064, 0.0778, 0.132], ["K", "4e", 0.1334, 0.0636, 0.6959], ["K", "4e", 0.3076, 0.7471, 0.0735], ["Cd", "4e", 0.4113, 0.5891, 0.3638], ["B", "4e", 0.0251, 0.1858, 0.3461], ["B", "4e", 0.2748, 0.2178, -0.0123], ["B", "4e", 0.3558, 0.5718, 0.9839], ["B", "4e", 0.3765, 0.565, 0.7007], ["B", "4e", 0.4003, 0.1544, 0.5513], ["O", "4e", 0.07, 0.2415, 0.8836], ["O", "4e", 0.1619, 0.6667, 0.2866], ["O", "4e", 0.1802, 0.1372, 0.4466], ["O", "4e", 0.2748, 0.5462, 0.0815], ["O", "4e", 0.2811, 0.5457, 0.8017], ["O", "4e", 0.3275, 0.5279, 0.5452], ["O", "4e", 0.3057, 0.1477, 0.0033], ["O", "4e", 0.4298, 0.2319, 0.5656], ["O", "4e", 0.5024, 0.6246, 0.0487], ["O", "4e", 0.5067, 0.6226, 0.7608]], "relaxed_in": "r²SCAN", "starting_structure": "a measured one from the Crystallography Open Database"}, "values": {"optical_gap_by_G₀W₀_and_the_Bethe–Salpeter_equation_in_eV": 5.98, "energy_of_the_lowest_direct_exciton_by_G₀W₀_and_the_Bethe–Salpeter_equation_in_eV": 6.03, "excess_of_the_least_direct_gap_over_the_band_gap_by_G₀W₀_before_the_exciton_in_eV": 0.06, "binding_energy_of_the_exciton_that_the_optical_gap_counts_in_eV": 1.13, "band_gap_by_G₀W₀_before_the_exciton_in_eV": 7.11, "is_found_to_have_a_dark_or_weak_lowest_exciton_with_no_bright_line_within_0.4_eV_(counted_as_no_if_its_brightness_isn't_calculated)": false}, "notes_on_the_results": {"notes": ["Band gap by G₀W₀: 7.11 eV, indirect, from the zone-boundary point k = (0.5, 0.5, −0.5) to Γ. The least direct gap is 7.16 eV, at Γ. Other k-points, in another valley or along a flat band, lie so near an edge in energy that whether the gap is direct is too close to tell. Taken at face value, the valence band is 0.02 eV lower at a point near k = (0.17, 0.25, −0.4) than at the zone-boundary point k = (0.5, 0.5, −0.5). Here k is in the reciprocal axes of the conventional cell.", "On r²SCAN's bands, all moved by one shift, the equation binds the lowest singlet exciton by 1.17 eV below the least direct gap, with an electronic permittivity of 2.29 in the random-phase approximation, after numerical corrections to the 1.14 and 1.10 eV that meshes of 6 and 12 k-points give. On G₀W₀'s own levels, by a run on a coarse mesh, that becomes 1.13 eV.", "The lowest singlet is dark, with an oscillator strength under 0.0001 per nm³. It sets the optical gap all the same, since it can still absorb a little, by itself or with a phonon. The first bright line lies about 57 meV above it.", "Optical gap: 5.98 eV, with a numerical error of about 0.11 eV. The binding energy is taken off the band gap, which lies a little under the least direct one."], "on_the_method": {"uncertainty_of_the_calculation": {"optical gap": "0.11 eV"}}}, "run_times": {"this_calculation": ["G₀W₀@r²SCAN quasiparticle energies with their ground state, 4 runs (76 atoms): from 71 s (1 k-point, 5,170 bands, 165 eV screening cutoff) to 4.7 min (1 k-point, 9,987 bands, 260 eV screening cutoff) on 60 vCPUs (AMD EPYC), summing to 8.9 min.", "G₀W₀@r²SCAN quasiparticle energies with their ground state, 2 runs (76 atoms, 1 k-point): 60 s (2,568 bands, 100 eV screening cutoff) and 67 s (2,744 bands, 105 eV screening cutoff) on 16 vCPUs.", "r²SCAN single point with band energies, 3 runs (76 atoms): from 10 s (10 k-points, bands at 3 k-points) to 84 s (48 k-points, bands at 53 k-points) on 16 vCPUs (AMD EPYC), summing to 2.0 min.", "r²SCAN DFPT permittivity and Born charges with their ground state (76 atoms, 12 k-points): 19 min on 16 vCPUs (Intel Xeon).", "BSE@r²SCAN singlet and triplet excitons with their ground state and RPA screening, 2 runs (76 atoms, 6 k-points, 80 valence and 12 conduction bands, 822 empty bands in the screening, 50 eV screening cutoff): 3.3 to 3.4 min each on 16 vCPUs (AMD EPYC).", "BSE@r²SCAN singlet and triplet excitons with their ground state and RPA screening, 2 runs (76 atoms): 11 min (12 k-points, 80 valence and 12 conduction bands, 822 empty bands in the screening, 50 eV screening cutoff) and 46 min (6 k-points, 136 valence and 39 conduction bands, 2,682 empty bands in the screening, 110 eV screening cutoff) on 32 vCPUs.", "BSE@G₀W₀@r²SCAN singlet exciton with its quasiparticle energies and ground state (76 atoms, 6 k-points, 80 valence and 12 conduction bands, 2,324 empty bands in the screening, 100 eV screening cutoff): 73 min on 32 vCPUs (Intel Xeon).", "Together these used 86 vCPU-hours."]}}